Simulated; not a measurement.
{"formula": "K3Na2SnP3", "space_group": "Cmce", "property": "point defect", "of": {"defect": "interstitial H"}, "method": {"name": "r²SCAN+rVV10 supercell at one k-point, searched from several starting structures in PBEsol, corrected for its size, and set against HSE06's band edges", "program": "VASP 6.6.1, with our DFT code for the band edges and the permittivity, and pydefect 0.10.1 for the correction"}, "notes": ["Charges from +1 to −1 were calculated, in a supercell of 72 atoms whose images lie 10.5 Å apart. There, at one mean-value k-point, away from Γ, VASP relaxed twelve defect structures with PBEsol, and then, with r²SCAN+rVV10, the best at each charge that the defect held. A relaxation stops, often at its first step in the second functional, once it is predicted to gain under 4 meV more in the first or 8 meV in the second, and that gain is counted. One that runs out of steps may have up to 50 meV left. The size correction (after Kumagai and Oba) uses a static permittivity of 8.6 to 13.2 by axis.", "Only its likeliest places were calculated, so a lower one may have been missed. Only the nearest neighbours are listed, so longer bonds may be left out.", "The remaining notes are on the crystal's structure and ground state.", "The gap in r²SCAN+rVV10 is typically 20 to 30% too narrow, by our tests."], "caution": "Some of these results are doubtful; see the notes after them.", "structure": {"cell": {"a": 19.827, "b": 6.617, "c": 14.904}, "sites": [["K", "8f", 0, 0.2359, 0.1802], ["K", "16g", 0.1673, 0.228, 0.8239], ["Na", "8d", 0.0808, 0, 0], ["Na", "8d", 0.2446, 0, 0], ["Sn", "8d", 0.4114, 0, 0], ["P", "8f", 0, 0.2043, 0.407], ["P", "16g", 0.1583, 0.2205, 0.604]], "relaxed_in": "r²SCAN+rVV10", "starting_structure": "a calculated one from the Materials Project"}, "values": {"host_band_gap_eV": 1.82, "stable_charges": [1, 0], "further_charges_may_be_stable": true, "transition_levels": [{"charges": "+1/0", "above_valence_band_eV": null, "below_conduction_band_eV": null}], "formation_energy_with_fermi_level_at_valence_band_top_eV": {"+1": -0.06, "0": null, "-1": 3.08}, "formation_energy_with_fermi_level_in_mid_gap_eV": 0.85, "growth_for_these_energies": {"favours_the_defect": "most", "chemical_potentials_from_elements_at_0_K_eV": {"H": -0.71}, "in_equilibrium_with": ["H₂ gas at 1000 K and 1 bar"]}, "unpaired_electrons": {"+1": 0, "0": 1}}, "ground_state": {"method": "r²SCAN+rVV10", "program": "our DFT code", "energy_above_hull_meV_per_atom": 0, "magnetic_order": "none"}, "notes_on_the_results": {"notes": ["Aligned by the mean electrostatic potential, HSE06's valence-band top lies 0.27 eV below r²SCAN+rVV10's, and its conduction-band bottom 0.10 eV above r²SCAN+rVV10's, whose gap is 1.45 eV with the supercell's settings. These values leave out spin–orbit coupling, which hardly changes the ground state's gap. Unless it is said below, a deep level stays put while those edges move, so its depth changes by that edge's shift.", "It isn't known whether the defect can turn negative.", "At a charge of +1, it has 1 P at 1.44 Å. At a charge of 0 the defect has the localised electron. 31% of its orbital is on one Sn, with 46% in all on four P nearby. The Sn's 4 bonds to P, of 2.48 to 2.64 Å, lengthen by between 0.08 and 0.33 Å.", "At a charge of −1 it or the atoms near it can rearrange, but the best such structure that was found misses being stable by 0.07 eV where it comes nearest: it has 4 K at 2.46 to 2.74 Å, 1 Na at 2.51 Å and 1 P at 3.00 Å.", "The following capture's numbers are only for information, and aren't settled, since the energy of one of its two charges isn't. At a charge of 0 the defect can capture a hole from the valence-band top, which frees 1.24 eV. The atoms then move, by 3.0 amu^½ Å in mass-weighted distance, and give 0.62 eV to phonons, so the emission peaks at 0.62 eV. Of that relaxation, 0.13 eV is the correction for the cell's size, mostly for the ions' polarisation beyond it. The motion and its forces are only those within the cell. By the forces that set off that motion, the phonons' mean energy is 28 meV, and so the Huang–Rhys factor is 23. That makes the band 0.31 eV wide at half its height in the cold, and 0.44 eV at 300 K. The two states' parabolas cross 0.15 eV up, which is the classical barrier to capture without light. Any error in HSE06's gap passes into these energies.", "At a charge of 0 the electron is loosely trapped. In our tests such ones came out up to 1.1 eV deeper than in HSE06, so that charge's energy and levels aren't settled.", "These numbers aren't settled, and are only for information. With the Fermi level at the valence-band top, the formation energy came out at 1.18 eV at a charge of 0. A localised carrier's energy is from an orbital of the distorted cell without it, and moves with its band edge from r²SCAN to HSE06. Counted from the valence-band top, the runs put the level (+1/0) at 1.24 eV.", "H₂ is taken as no richer than at 1000 K and 1 bar, and all else is at 0 K. With the Fermi level less than 0.06 eV above the valence-band top its energy is below zero, so it would form until it had pushed the Fermi level back."], "on_the_method": {"known_error": "This sort of defect wasn't checked systematically, but donors' levels deeper than 0.1 eV were 0.4 eV from measured ones on average, and anion vacancies' 0.6 eV; formation energies were 0.5 eV off for Schottky and Frenkel pairs, nearly all in halides, and a like calculation of neutral oxygen vacancies was 0.8 eV off."}}, "run_times": {"this_property": ["Our DFT code, r²SCAN single point (36 atoms, 12 k-points): 25 s on 4 vCPUs (AMD EPYC).", "Our DFT code, r²SCAN single point (36 atoms, 48 k-points): 17 s on 16 vCPUs (AMD EPYC).", "Our DFT code, r²SCAN single point with band energies, 3 runs (36 atoms): from 10 s (24 k-points, bands at 4 k-points) to 27 s (12 k-points, bands at 59 k-points) on 16 vCPUs (AMD EPYC), summing to 57 s.", "Our DFT code, HSE06 single point with band energies (36 atoms, 6 k-points, bands at 2 k-points): 2.8 min on 32 vCPUs (Intel Xeon).", "Our DFT code, r²SCAN DFPT Γ-point phonons, permittivity and Born charges with their ground state (36 atoms, 16 k-points, further k-points of its own for the field's response): 3.0 min on 16 vCPUs (AMD EPYC).", "pydefect, finite-size charge corrections, 20 runs: 1 to 3 s each on 4 vCPUs (AMD EPYC), summing to 43 s.", "Its runs, timed or not, include those on the perfect crystal, and any on an element, but not those behind its hull of competing phases."]}}